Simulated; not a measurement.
{"formula": "Bi2CuRuO6", "space_group": "P2_1/c", "property": "refractive index and optical absorption", "method": {"name": "r²SCAN by independent particles, moved to HSE06's gap, without excitons, local fields, phonons or spin–orbit coupling", "program": "dft", "known_error": "In our test on PbTe, whose gap spin–orbit coupling nearly closes, this method falsely made it a solar cell of 28% efficiency."}, "notes": ["Spin–orbit coupling, which is left out, may change the gap and this spectrum.", "The onsets share the error of HSE06's gap. In our tests on 44 magnetic insulators of 3d metals, HSE06 missed the measured gap, mostly an edge of absorption, by 0.7 eV on average, and was usually too wide.", "Coordinates of k are in the reciprocal axes of the conventional cell.", "The remaining notes are on the crystal's structure and ground state.", "r²SCAN binds monovalent Cu in oxides too weakly against divalent Cu and the metal, by about 0.1 eV for each Cu atom in our test against measurement. So it makes Cu₂O unstable against CuO and Cu, though the real one is stable.", "The magnetic orders were compared without spin–orbit coupling, which is strong on Ru, and can change which is lowest.", "r²SCAN can choose the wrong magnetic order, or give one to a crystal that really has none."], "caution": "Some of these results are doubtful; see the notes after them.", "values": {"refractive_index_at_long_wavelengths": 3.19, "electronic_permittivity": 10.3, "refractive_index_at_589_nm": 2.3, "refractive_index_at_589_nm_by_polarisation": {"perpendicular to the ab plane": 0.36, "along b": 3.19, "along a": 3.35}, "birefringence_at_long_wavelengths": 0.843, "birefringence_at_589_nm": 2.991, "abbe_number": null, "onset_of_direct_absorption_at_1_per_μm_eV": 1.66, "onset_above_band_gap_eV": 0.18, "onset_of_direct_absorption_at_10_per_μm_eV": 1.66, "direct_absorption_at_589_nm_per_μm": 25, "efficiency_of_an_ideal_solar_cell_0.5_μm_thick_by_direct_absorption_percent": 25.7}, "structure": {"cell": {"a": 5.488, "b": 6.019, "c": 9.404, "beta": 126.84}, "sites": [["Bi", "4e", 0.2319, 0.0692, 0.7371], ["Cu", "2a", 0, 0, 0], ["Ru", "2d", 0.5, 0, 0.5], ["O", "4e", 0.1472, 0.1658, 0.4706], ["O", "4e", 0.2681, 0.7271, 0.4394], ["O", "4e", 0.3548, 0.0389, 0.2463]], "relaxed_in": "r²SCAN", "starting_structure": "a calculated one from the Alexandria database"}, "ground_state": {"method": "r²SCAN", "program": "dft", "energy_above_hull_meV_per_atom": 81, "magnetic_order": "antiferromagnetic"}, "notes_on_the_results": {"notes": ["Spin–orbit coupling takes much of r²SCAN's gap, so this spectrum, which lacks it, may be far from the real one.", "Every transition is moved up by 1.47 eV, which makes the least direct gap 1.66 eV, as in HSE06. The band gap in HSE06 is 1.48 eV, and without phonons nothing is absorbed between the two.", "The transition across r²SCAN's least direct gap, at a point near k = (0.3, 0.06, −0.03), is weak: its Kane energy 2|p|²/m is 0.11 eV, as a mean over polarisations. No transition at that point up to 3.0 eV higher has a mean Kane energy of 1 eV. But absorption is strong just above that gap, so the transition across the least direct gap doesn't describe the edge.", "Up to 9 eV, the mean ε₂, smoothed by 0.1 eV, has peaks of 21 at 1.8 eV, 7.0 at 2.8 eV and 8.0 at 7.6 eV.", "Light of 589 nm lies above the direct gap, so the index there is the real part of a complex one, which we haven't tested and which can change fast with the wavelength. The mean index doesn't rise from 656 nm to 486, where it is 2.96 and 2.88, so it has no Abbe number.", "The mean indices, the absorption, its onsets and the efficiency are from n and k averaged over the three principal polarisations, whose permittivities are the eigenvalues of the complex tensor. The electronic permittivity is the mean of those eigenvalues in the static limit, and so needn't be the mean index squared. At 589 nm the three polarisations have indices of 0.36, 3.19 and 3.35, and coefficients 4πk/λ of 69, 1.1 and 4.4 per μm. Where the polarisations differ much, a real film or powder can be far from their mean, depending on its grains' size and orientation. For the first polarisation, ε₁ is negative, and a flat face would reflect 88% of the light, so the coefficient says how fast light dies away inside the crystal, and not how much of a beam is absorbed. Strong transitions at lower photon energies push at least one polarisation's ε₁ near or below zero there. Local fields and those transitions' lifetimes would move and weaken that resonance, so the values at this wavelength are only rough.", "Sunlight (AM1.5G) offers 29.6 mA/cm² above the band gap of 1.48 eV, of which a film 500 nm thick on a mirror, with no reflection at its front, absorbs 23.6 by direct transitions. With only the radiative loss of a perfect absorber with that gap, a film's efficiency would be 25.7%. That is as uncertain as the absorption near the edge.", "The shift exceeds the gap that it corrects, so the strength of the absorption near the edge is uncertain. Where that absorption is strong, the index is uncertain too, even at long wavelengths. In a magnet one shift for all transitions is crude, and those within an ion's own shell, which colour many such crystals, are missing. With Bi, spin–orbit coupling could lower the edge by anything from almost nothing to about 1.2 eV, and no value from this spectrum is corrected for that. If p, d or f levels of Bi form a band edge, spin–orbit coupling mixes them, which can brighten a weak or forbidden transition, though not one that parity forbids.", "HSE06 can hold up moments and open a false gap in a compound of a 4d or 5d metal that is really a metal, as many ruthenates and molybdates are.", "The remaining notes are on the crystal's structure and ground state.", "Without a U, the gap in r²SCAN of a compound with moments on an open d shell can be several times too narrow."]}, "run_times": {"this_property": ["HSE06 single point with band energies (20 atoms, 36 k-points, bands at 11 k-points, spin-polarised): 87 s on 16 vCPUs (AMD EPYC).", "r²SCAN single point with independent-particle optics (20 atoms, 144 k-points, 36-point k-mesh for the optics, 167 bands, k·p interpolation between the k-points, spin-polarised): 60 s on 16 vCPUs (AMD EPYC).", "r²SCAN single point with independent-particle optics (20 atoms, 144 k-points, 1 k-point for the optics, 34 empty bands, spin-polarised): 70 s on 16 vCPUs (AMD EPYC).", "Together these used 58 vCPU-minutes."]}}